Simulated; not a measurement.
{"material": "amorphous B₆₅Al₁₉Si₁₀Mg₆ oxide", "family": "silicate glasses and oxynitrides", "design": {"base": "B", "second": "Mg", "second_percent": 6, "third": "Si", "third_percent": 10, "fourth": "Al", "fourth_percent": 19, "nitrogen": 0}, "nominal_atomic_percent": {"Al": 7.54, "B": 25.79, "Mg": 2.38, "O": 60.32, "Si": 3.97}, "method": "One cell of this glass, which learned potentials quenched from the melt and DFT then relaxed. One cell's values scatter about the glass's. Springs kept the hot anions from pairing. So fast a quench leaves more disorder than a real glass has, and the composition may really crystallise or unmix. VASP then calculated the cells in r²SCAN+rVV10 at one k-point, without spin. A learned potential proposes how the ions follow a strain or a field, and directions in which it slides are pinned. That can leave one cell's modulus a fifth too high. The moduli are Voigt's averages, an upper bound. Neighbours are counted within 1.32 times the cation's usual distance to its three nearest anions, and their means are over the cations. The mean bond length averages each kind of bond's median. The formation energy is from the elements' crystals and molecules, with no correction. The electrons' responses are plain r²SCAN's. The spectrum is of independent electrons on a finer mesh, with the empty bands raised by HSE06's shift. Tauc's line is fitted where α is 30,000 to 200,000 per cm, and no gap is given where it ends well below the cells' lowest transitions. The index is at 633 nm, from ε∞ in a finite field, with that spectrum's dispersion.", "check_against_measurements": {"summary": "Against measurements on dense films and bulk glasses of oxides and oxynitrides, this method's mean error, and its root-mean-square error in a change, were: density 1% low and 5% (45 cases); Young's modulus 18% low and 21% (29 cases); index 1% high and 3% (34 cases); dielectric constant κ 3% low and 37% (76 cases); Tauc gap 13% low and 23% (31 cases, and 1 with no value). Over amorphous materials of all sorts, they were 1% high and 2% for 50 bond lengths, and 1% high and 13% for 53 coordination numbers. No formation energy or thermal conductivity was compared.", "properties": {"density": {"bar": "met", "least_change_taken_as_resolved": "12%"}, "Young's modulus": {"bar": "missed, with an error in a change of 21% (23% among films), against a bar of 11% and 64% for predicting no change", "least_change_taken_as_resolved": "26%"}, "refractive index": {"bar": "missed, with an error in a change of 4.1% among films, against a bar of 3.5% and 19% for predicting no change", "least_change_taken_as_resolved": "7%"}, "dielectric constant κ": {"bar": "missed, with an error in a change of 37% (45% among films), against a bar of 15% and 90% for predicting no change", "least_change_taken_as_resolved": "57%"}, "Tauc gap": {"bar": "missed, with an error in a change of 23%, against a bar of 9% and 39% for predicting no change", "least_change_taken_as_resolved": "26%"}, "mean bond length": {"bar": "missed, with an error in a change of 2.7% among films, against a bar of 2% and 22% for predicting no change", "least_change_taken_as_resolved": "4%"}, "mean coordination number": {"bar": "missed, with an error in a change of 13% (15% among films), against a bar of 10% and 69% for predicting no change", "least_change_taken_as_resolved": "17%"}}}, "atoms_in_the_cell": {"Al": 7, "B": 25, "Mg": 2, "O": 58, "Si": 4}, "density_g_per_cm3": 2.057, "youngs_modulus_gpa": 39.536, "mean_coordination": 3.368, "mean_bond_length_angstrom": 1.533, "formation_energy_ev_per_atom": -2.698, "static_dielectric_constant": 4.183, "refractive_index": 1.486, "tauc_gap_ev": 7.184, "bulk_modulus_gpa": 25.652, "shear_modulus_gpa": 15.902, "electronic_dielectric_constant": 2.184, "hse06_gap_between_levels_at_gamma_ev": 6.464, "failures": [], "structure_from_the_learned_potential": {"cubic_cell_side_angstrom": 10.765, "positions_angstrom": {"Al": [[0.967, 6.804, 6.376], [9.808, 4.135, 7.465], [2.647, 3.025, 9.859], [1.662, 3.39, 2.199], [10.022, 8.459, 4.918], [7.269, 3.975, 5.19], [7.737, 9.503, 2.23]], "B": [[2.849, 5.816, 2.425], [5.28, 2.821, 6.87], [0.52, 1.715, 7.329], [4.865, 9.968, 8.241], [5.584, 6.558, 9.502], [10.048, 4.856, 1.139], [9.386, 5.622, 5.142], [7.954, 9.808, 6.35], [2.964, 2.061, 7.361], [3.209, 5.46, 6.272], [3.62, 8.029, 9.46], [10.004, 8.325, 1.934], [7.688, 7.874, 9.213], [8.698, 4.444, 3.078], [4.124, 10.134, 5.906], [1.612, 4.678, 7.994], [9.148, 5.652, 9.676], [1.713, 9.692, 5.276], [5.171, 9.761, 1.056], [1.378, 8.221, 8.933], [5.431, 6.077, 5.291], [1.499, 0.681, 3.261], [7.457, 1.961, 10.724], [9.003, 1.125, 1.646], [0.589, 10.528, 8.979]], "Mg": [[2.183, 8.676, 1.273], [9.774, 8.417, 10.368]], "O": [[0.51, 5.139, 7.25], [9.351, 5.471, 3.811], [6.536, 2.903, 10.495], [1.706, 2.106, 6.763], [4.005, 8.97, 8.577], [10.01, 6.776, 5.657], [1.925, 2.371, 0.662], [4.283, 6.901, 9.798], [8.131, 9.192, 9.326], [8.746, 8.389, 1.298], [4.811, 9.896, 4.754], [9.961, 5.655, 0.001], [7.972, 3.511, 3.679], [10.069, 8.315, 3.254], [1.4, 4.033, 9.151], [6.085, 5.334, 9.649], [0.922, 8.593, 5.539], [2.807, 7.031, 2.176], [0.461, 4.483, 1.65], [8.851, 0.061, 2.434], [6.414, 9.985, 1.123], [1.489, 2.027, 3.295], [6.388, 7.604, 9.091], [2.329, 6.152, 5.526], [6.89, 8.949, 6.156], [10.253, 1.543, 1.18], [10.189, 2.469, 7.359], [4.519, 5.282, 5.942], [4.079, 3.809, 10.375], [6.626, 5.575, 4.975], [1.474, 7.389, 7.941], [3.057, 1.805, 8.693], [0.31, 9.134, 9.009], [5.805, 10.413, 9.125], [6.9, 8.785, 3.527], [4.83, 10.516, 7.015], [1.571, 0.051, 1.975], [2.871, 4.874, 7.495], [9.095, 9.662, 5.677], [3.954, 9.52, 0.996], [7.842, 0.017, 7.324], [4.032, 2.323, 6.541], [2.795, 9.915, 6.057], [0.287, 8.353, 1.073], [5.534, 3.277, 8.139], [0.995, 0.269, 10.173], [2.317, 8.212, 9.972], [5.109, 7.387, 5.035], [8.738, 7.0, 9.368], [6.279, 2.833, 5.965], [0.441, 0.404, 7.839], [7.927, 1.068, 9.752], [8.861, 4.53, 1.725], [7.937, 1.849, 1.209], [8.918, 4.653, 8.849], [2.916, 4.556, 2.645], [8.877, 4.646, 6.005], [1.354, 10.583, 4.304]], "Si": [[5.497, 3.79, 9.649], [0.958, 1.037, 0.804], [7.384, 10.635, 8.849], [5.98, 8.729, 4.814]]}}, "structure_relaxed_by_dft": {"cubic_cell_side_angstrom": 10.771, "positions_angstrom": {"Al": [[0.984, 6.792, 6.374], [9.822, 4.134, 7.461], [2.659, 2.992, 9.857], [1.664, 3.369, 2.179], [10.059, 8.451, 4.92], [7.306, 3.958, 5.206], [7.733, 9.503, 2.279]], "B": [[2.802, 5.818, 2.448], [5.287, 2.808, 6.86], [0.516, 1.705, 7.296], [4.865, 10.049, 8.27], [5.539, 6.592, 9.481], [10.058, 4.848, 1.114], [9.409, 5.613, 5.118], [7.997, 9.804, 6.394], [2.954, 2.057, 7.322], [3.223, 5.429, 6.276], [3.595, 8.095, 9.465], [10.013, 8.335, 1.939], [7.667, 7.904, 9.244], [8.686, 4.446, 3.052], [4.152, 10.155, 5.918], [1.623, 4.683, 8.02], [9.149, 5.676, 9.665], [1.743, 9.683, 5.261], [5.168, 9.72, 1.075], [1.354, 8.241, 8.919], [5.464, 6.059, 5.344], [1.515, 0.647, 3.222], [7.493, 2.006, 10.737], [8.98, 1.13, 1.697], [0.534, 10.532, 8.941]], "Mg": [[2.166, 8.675, 1.284], [9.748, 8.464, 10.384]], "O": [[0.52, 5.143, 7.272], [9.337, 5.482, 3.783], [6.634, 2.996, 10.463], [1.698, 2.106, 6.719], [3.999, 9.066, 8.629], [10.045, 6.761, 5.636], [1.908, 2.352, 0.638], [4.234, 6.934, 9.758], [8.114, 9.225, 9.365], [8.741, 8.415, 1.319], [4.852, 9.875, 4.779], [9.975, 5.647, 10.747], [7.956, 3.517, 3.662], [10.109, 8.317, 3.259], [1.421, 4.024, 9.17], [6.034, 5.361, 9.59], [0.957, 8.577, 5.533], [2.748, 7.039, 2.219], [0.459, 4.461, 1.637], [8.816, 0.075, 2.5], [6.403, 9.965, 1.179], [1.509, 1.994, 3.266], [6.363, 7.65, 9.129], [2.336, 6.111, 5.522], [6.917, 8.954, 6.215], [10.238, 1.535, 1.231], [10.195, 2.468, 7.366], [4.536, 5.244, 5.947], [4.109, 3.733, 10.391], [6.672, 5.571, 5.048], [1.482, 7.404, 7.932], [3.026, 1.787, 8.659], [0.261, 9.134, 8.986], [5.814, 10.5, 9.15], [6.942, 8.743, 3.585], [4.84, 10.567, 7.029], [1.569, 0.025, 1.92], [2.885, 4.867, 7.512], [9.137, 9.628, 5.724], [3.959, 9.453, 0.967], [7.882, 0.025, 7.355], [4.031, 2.33, 6.511], [2.82, 9.933, 6.042], [0.275, 8.365, 1.052], [5.522, 3.247, 8.138], [0.86, 0.302, 10.142], [2.284, 8.276, 9.965], [5.14, 7.376, 5.117], [8.717, 7.029, 9.399], [6.308, 2.818, 5.974], [0.451, 0.383, 7.781], [7.963, 1.094, 9.781], [8.863, 4.528, 1.698], [7.922, 1.853, 1.233], [8.912, 4.697, 8.811], [2.894, 4.554, 2.639], [8.929, 4.618, 5.974], [1.388, 10.537, 4.253]], "Si": [[5.514, 3.797, 9.634], [0.918, 1.035, 0.784], [7.401, 10.677, 8.877], [6.017, 8.711, 4.87]]}}, "run_times": ["melt and quench on the learned potential PET-MAD-S 1.6, 6 runs (96 to 101 atoms): 3,351 to 4,782 s each on 4 vCPUs (AMD EPYC, Intel Xeon).", "r²SCAN+rVV10 relaxation in VASP, 6 runs (96 to 101 atoms): 247 to 901 s each on 16 vCPUs (AMD EPYC, Intel Xeon).", "r²SCAN response to a field in VASP, 4 runs (96 to 101 atoms): 676 to 1,001 s each on 16 vCPUs (AMD EPYC, Intel Xeon).", "r²SCAN response to a field in VASP (again, by damped steps, as the Born charges had missed their sum rule) (101 atoms): 886 s on 16 vCPUs (Intel Xeon).", "r²SCAN+rVV10 force constants in VASP, 4 runs (96 to 101 atoms): 433 to 612 s each on 16 vCPUs (AMD EPYC, Intel Xeon).", "r²SCAN+rVV10 elastic constants in VASP, 6 runs (96 to 101 atoms): 589 to 1,099 s each on 16 vCPUs (AMD EPYC, Intel Xeon).", "HSE06 levels in VASP, 4 runs (96 to 101 atoms): 105 to 162 s each on 16 vCPUs (AMD EPYC, Intel Xeon).", "r²SCAN optical spectrum in VASP, 4 runs (96 to 101 atoms): 354 to 753 s each on 16 vCPUs (AMD EPYC, Intel Xeon)."]}